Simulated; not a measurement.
{"formula": "Mn(N2H4)(SO4)", "space_group": "Pccn", "property": "refractive index and optical absorption", "method": {"name": "r²SCAN by independent particles, moved to HSE06's gap, without excitons, local fields, phonons or spin–orbit coupling", "program": "dft", "known_error": "We have no test on magnets, and in our tests on 54 other crystals with direct gaps over 1.2 eV, it missed the refractive index measured below the gap by 3% on average."}, "notes": ["In a magnet one shift for all transitions is crude, and those within an ion's own shell, which colour many such crystals, are missing.", "The onsets share the error of HSE06's gap. We have no test on such salts of divalent manganese, and in our tests on ten ionic halides without moments, to which it gave 4 to 6 eV, HSE06 was 1.1 to 2.6 eV narrower than the measured band gap.", "Coordinates of k are in the reciprocal axes of the conventional cell.", "The remaining notes are on the crystal's structure and ground state.", "r²SCAN can choose the wrong magnetic order, or give one to a crystal that really has none."], "caution": "The crystal's structure or ground state is in some doubt; see the notes after the results.", "structure": {"cell": {"a": 6.387, "b": 7.873, "c": 9.046}, "sites": [["Mn", "4a", 0, 0, 0], ["N", "8e", 0.2328, 0.6582, 0.0784], ["H", "8e", 0.1062, 0.6394, 0.0118], ["H", "8e", 0.1865, 0.6254, 0.1823], ["S", "4c", 0.25, 0.25, 0.2405], ["O", "8e", 0.0636, 0.2183, 0.1462], ["O", "8e", 0.2127, 0.0984, 0.8334]], "relaxed_in": "r²SCAN", "starting_structure": "a measured one from the Crystallography Open Database"}, "values": {"refractive_index_at_long_wavelengths": 1.61, "electronic_permittivity": 2.6, "refractive_index_at_589_nm": 1.62, "refractive_index_at_589_nm_by_polarisation": {"along a": 1.61, "along b": 1.65, "along c": 1.61}, "birefringence_at_long_wavelengths": 0.038, "birefringence_at_589_nm": 0.04, "abbe_number": 73, "onset_of_direct_absorption_at_1_per_μm_eV": 5.38, "onset_above_band_gap_eV": 0.12, "onset_of_direct_absorption_at_10_per_μm_eV": 5.49, "direct_absorption_at_589_nm_per_μm": 0, "efficiency_of_an_ideal_solar_cell_0.5_μm_thick_by_direct_absorption_percent": 0.0}, "ground_state": {"method": "r²SCAN", "program": "dft", "energy_above_hull_meV_per_atom": 117, "magnetic_order": "antiferromagnetic"}, "notes_on_the_results": {"notes": ["Every transition is moved up by 2.05 eV, which makes the least direct gap 5.37 eV, as in HSE06. The band gap in HSE06 is 5.26 eV, and without phonons nothing is absorbed between the two.", "The transition across r²SCAN's least direct gap, at the zone-boundary point k = (0, 0.5, 0), is weak: its Kane energy 2|p|²/m is 0.12 eV, as a mean over polarisations (0.08 along a, 0.28 along b and 0.01 along c). That is summed over the 2 transitions within about 0.03 eV of the lowest. No transition at that point up to 3.0 eV higher has a mean Kane energy of 1 eV.", "Some polarisation reaches 1 per μm at 5.37 eV, and at 5.66 eV all of them do, a spread of 0.29 eV. By axis, it is first reached at 5.39 eV along a, 5.37 eV along b and 5.59 eV along c.", "Up to 12 eV, the mean ε₂, smoothed by 0.1 eV, has peaks of 0.27 at 5.5 eV, 0.80 at 8.5 eV and 2.5 at 11.2 eV.", "The remaining notes are on the crystal's structure and ground state.", "Without a U, the gap in r²SCAN of a compound with moments on an open d shell can be several times too narrow."]}, "run_times": {"this_property": ["HSE06 single point with band energies (48 atoms, 12 k-points, bands at 6 k-points, spin-polarised): 38 s on 16 vCPUs (AMD EPYC).", "r²SCAN single point with independent-particle optics (48 atoms, 80 k-points, 40-point k-mesh for the optics, 251 bands, k·p interpolation between the k-points, spin-polarised): 1.9 min on 16 vCPUs (AMD EPYC).", "r²SCAN single point with independent-particle optics (48 atoms, 80 k-points, 1 k-point for the optics, 87 empty bands, spin-polarised): 64 s on 16 vCPUs (AMD EPYC).", "Together these used 57 vCPU-minutes."]}}